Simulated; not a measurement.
{"material": "VPt₃ on AlAs(001)", "family": "metallic compounds on III–V and II–VI semiconductors", "design": {"semiconductor": "AlAs", "face": "(001)", "contact": "VPt3"}, "name": "VPt₃ on AlAs(001)", "semiconductor": "AlAs", "semiconductor_face": "(001)", "contact": "VPt3", "contact_structure": "relaxed from COD 2311011", "contact_space_group": "I4/mmm", "spin": "none, so any magnetic order is left out", "terminating_element": null, "segregated_element": null, "method": "Periodic cells of alternating semiconductor and contact, each with two interfaces and its own orientation of the contact, which takes the strain. The learned potential PET-MAD chose each cell's endings and arrangement. Our DFT code then relaxed all but the semiconductor's middle in r²SCAN (PAW, 480 eV). A barrier joins r²SCAN's Fermi level to the bulk's HSE06 band edges through the electrostatic potential in that middle, with spin–orbit coupling in the valence edge. It and the interface energy are means of the cell's two interfaces. The interface energy is against the bulk semiconductor and the strained contact, whose strain energy is the learned potential's, at the chemical potentials given, which are in the middle of any range that is left free, and against the pure element for any added atoms. That with no reservoir has each cell at the potentials that favour it least, of those that the two crystals allow. A relaxation has settled once its forces are under 0.12 eV/Å and the next step promises under 0.03 eV, or once they are under 0.35 eV/Å and two steps have gained under 0.03 eV.", "check_against_measurements": {"summary": "This method failed its comparison with measurements on such contacts. Against 47 published barriers of cleanly laid contacts on III–V crystals, nearly all pure metals and two on an antimony-covered face, it was 0.30 eV off (root mean square), and 0.19 eV too low on average. The difference between two contacts on one crystal was 0.22 eV off, which is worse than the 0.17 eV of predicting none, though the difference between two semiconductors under one metal did beat that. These compounds, the ordered alloys and interface energies are unchecked. So these values are this method's, and aren't known to be a real contact's.", "properties": {}}, "notes": ["arsenic's chemical potential is against its layers as r²SCAN relaxed them, which lie much further apart than in grey arsenic", "every interface is clean and at 0 K; the search lets the outer 3 to 4 Å of each crystal mix, which for a reactive metal can take up most or all of the contact, as that may be only 11 Å thick", "the search is short and can miss the lowest arrangement, and the barriers have no image lowering or band bending", "the k-mesh is shifted to leave out the zone's centre, so states at a band's very edge aren't sampled; a negative barrier means that the Fermi level lies in the band, and its size is rough", "VASP supplied the band edges' small steps from the k-mesh to the true extrema, and the spin–orbit shift"], "caution": "Some of these results are doubtful; see the notes after them.", "electron_barrier_eV": 0.92, "hole_barrier_eV": 1.07, "hse06_band_gap_eV": 1.99, "interface_energy_J_per_m2": 0.16, "interface_energy_with_no_reservoir_J_per_m2": 0.89, "values_are": "means over the cells", "cells_without_a_result": 0, "barrier_standard_error_eV": 0.16, "barrier_standard_error_is": "from the difference between a cell's two interfaces", "chemical_potentials_against_the_elements_eV": {"Al": -0.63, "As": -0.63, "V": -0.98, "Pt": -0.33}, "cells": [{"contact_face": "(001)", "contact_strains_percent": [3.9, 3.9], "area_angstrom2": 64.4, "formula": "Al34As28Pt45V12", "electron_barrier_eV": 0.98, "hole_barrier_eV": 1.01, "interface_energy_J_per_m2": -0.14, "depth_of_the_deepest_atom_whose_bonding_differs_from_the_bulks_angstrom": 4.2, "k_mesh": [4, 4, 1], "largest_force_eV_per_angstrom": 0.053, "relaxation_settled": true, "thickest_mixed_layer_angstrom": 0.6, "contact_atoms": 57, "contact_atoms_over_3.6_angstrom_from_the_semiconductors": 30, "structure_from_the_learned_potential": {"lattice_angstrom": [[8.028, 0.0, 0.0], [0.0, 8.028, 0.0], [-2.012, 2.013, 35.012]], "species": ["V", "Pt", "Pt", "Pt", "Pt", "V", "V", "V", "Pt", "Pt", "Pt", "Pt", "Pt", "Pt", "Pt", "Pt", "Al", "Al", "Al", "Al", "Al", "Pt", "As", "As", "As", "As", "Al", "Al", "Al", "Al", "As", "As", "As", "As", "Al", "Al", "Al", "Al", "As", "As", "As", "As", "Al", "Al", "Al", "Al", "As", "As", "As", "As", "Al", "Al", "Al", "Al", "As", "As", "As", "As", "Al", "Al", "Al", "Al", "As", "As", "As", "As", "Al", "Al", "Al", "Al", "As", "As", "As", "As", "Al", "Al", "Al", "Al", "Al", "Pt", "Pt", "Pt", "Pt", "Pt", "Pt", "Pt", "Pt", "V", "V", "V", "Pt", "Pt", "Pt", "Pt", "V", "Pt", "Pt", "Pt", "Pt", "Pt", "Pt", "Pt", "Pt", "V", "V", "V", "V", "Pt", "Pt", "Pt", "Pt", "Pt", "Pt", "Pt", "Pt", "Pt", "Pt", "Pt", "Pt"], "cartesian_positions_angstrom": [[8.03, 4.008, -13.827], [2.05, 6.018, -13.751], [2.03, 2.001, -13.749], [5.976, 6.025, -13.751], [5.995, 1.995, -13.748], [4.017, 8.023, -13.776], [4.011, 4.022, -13.736], [8.025, 8.039, -13.718], [6.069, 4.01, -11.938], [1.952, 4.01, -11.931], [2.047, 8.023, -11.909], [5.976, 8.023, -11.903], [8.027, 6.069, -11.894], [8.027, 1.967, -11.856], [4.012, 2.014, -11.746], [4.013, 6.011, -11.733], [4.013, 4.019, -10.304], [1.921, 1.957, -10.204], [6.106, 1.96, -10.205], [1.891, 6.043, -10.201], [6.135, 6.042, -10.202], [8.026, 4.074, -9.7], [6.054, 8.012, -8.622], [1.972, 8.012, -8.62], [2.234, 3.964, -8.498], [5.789, 3.966, -8.502], [4.014, 8.026, -7.262], [0.001, 4.028, -7.163], [8.027, 8.031, -7.164], [4.012, 4.014, -6.79], [4.014, 6.122, -5.655], [4.014, 1.903, -5.653], [8.027, 6.02, -5.722], [8.027, 2.022, -5.729], [6.021, 2.007, -4.257], [6.021, 6.021, -4.257], [2.007, 2.007, -4.257], [2.007, 6.021, -4.257], [6.021, 4.014, -2.838], [6.021, 0.0, -2.838], [2.007, 4.014, -2.838], [2.007, 0.0, -2.838], [0.0, 0.0, -1.419], [0.0, 4.014, -1.419], [4.014, 0.0, -1.419], [4.014, 4.014, -1.419], [0.0, 2.007, 0.0], [0.0, 6.021, 0.0], [4.014, 2.007, 0.0], [4.014, 6.021, 0.0], [2.007, 6.021, 1.419], [2.007, 2.007, 1.419], [6.021, 6.021, 1.419], [6.021, 2.007, 1.419], [2.007, 0.0, 2.838], [2.007, 4.014, 2.838], [6.021, 0.0, 2.838], [6.021, 4.014, 2.838], [4.014, 4.014, 4.257], [4.014, 0.0, 4.257], [8.028, 4.014, 4.257], [8.028, 0.0, 4.257], [4.028, 6.02, 5.694], [4.048, 2.006, 5.686], [8.011, 6.02, 5.693], [7.999, 2.006, 5.687], [2.011, 2.009, 7.024], [2.004, 6.024, 7.066], [6.019, 6.02, 7.14], [6.023, 2.006, 7.167], [6.021, 4.031, 8.558], [6.021, 8.006, 8.558], [2.008, 0.01, 8.532], [2.008, 4.007, 8.531], [4.07, 7.952, 10.157], [7.968, 7.95, 10.158], [7.965, 4.106, 10.159], [4.073, 4.106, 10.158], [2.002, 2.015, 10.231], [3.997, 2.016, 11.656], [8.033, 2.015, 11.657], [8.012, 6.029, 11.796], [4.02, 6.029, 11.797], [2.004, 4.096, 11.848], [2.003, 7.966, 11.85], [6.016, 0.024, 11.856], [6.017, 4.013, 11.86], [6.018, 6.03, 13.657], [2.006, 2.015, 13.678], [6.016, 2.014, 13.695], [4.009, 0.05, 13.674], [4.007, 3.977, 13.674], [-0.004, 3.98, 13.674], [8.02, 0.047, 13.674], [2.0, 6.026, 13.719], [6.016, 4.028, 15.571], [6.015, -0.001, 15.571], [2.002, 4.021, 15.57], [2.002, 0.007, 15.571], [8.018, 6.026, 15.563], [8.023, 2.013, 15.586], [4.01, 6.026, 15.559], [4.005, 2.012, 15.59], [4.015, 0.003, 17.468], [4.012, 4.023, 17.467], [8.022, 0.007, 17.468], [8.025, 4.019, 17.468], [6.009, 6.03, 17.469], [6.014, 2.013, 17.466], [2.0, 6.026, 17.463], [1.995, 2.017, 17.473], [4.007, 6.025, 19.365], [4.014, 2.013, 19.364], [8.021, 6.025, 19.36], [8.014, 2.013, 19.369], [6.015, 0.005, 19.374], [6.015, 4.02, 19.366], [2.002, 0.002, 19.35], [2.002, 4.023, 19.362]]}, "structure_relaxed_in_r2scan": {"lattice_angstrom": [[8.028, 0.0, 0.0], [0.0, 8.028, 0.0], [-2.01, 2.012, 34.968]], "species": ["V", "Pt", "Pt", "Pt", "Pt", "V", "V", "V", "Pt", "Pt", "Pt", "Pt", "Pt", "Pt", "Pt", "Pt", "Al", "Al", "Al", "Al", "Al", "Pt", "As", "As", "As", "As", "Al", "Al", "Al", "Al", "As", "As", "As", "As", "Al", "Al", "Al", "Al", "As", "As", "As", "As", "Al", "Al", "Al", "Al", "As", "As", "As", "As", "Al", "Al", "Al", "Al", "As", "As", "As", "As", "Al", "Al", "Al", "Al", "As", "As", "As", "As", "Al", "Al", "Al", "Al", "As", "As", "As", "As", "Al", "Al", "Al", "Al", "Al", "Pt", "Pt", "Pt", "Pt", "Pt", "Pt", "Pt", "Pt", "V", "V", "V", "Pt", "Pt", "Pt", "Pt", "V", "Pt", "Pt", "Pt", "Pt", "Pt", "Pt", "Pt", "Pt", "V", "V", "V", "V", "Pt", "Pt", "Pt", "Pt", "Pt", "Pt", "Pt", "Pt", "Pt", "Pt", "Pt", "Pt"], "cartesian_positions_angstrom": [[8.029, 4.007, -13.834], [2.052, 6.015, -13.769], [2.023, 2.011, -13.767], [5.974, 6.021, -13.769], [6.003, 2.004, -13.766], [4.016, 8.024, -13.785], [4.011, 4.025, -13.745], [8.024, 8.042, -13.718], [6.053, 4.014, -11.947], [1.971, 4.014, -11.942], [2.039, 8.026, -11.931], [5.985, 8.027, -11.924], [8.026, 6.081, -11.904], [8.026, 1.963, -11.858], [4.013, 2.012, -11.767], [4.012, 6.019, -11.749], [4.013, 4.019, -10.302], [1.932, 1.936, -10.215], [6.094, 1.94, -10.215], [1.905, 6.07, -10.214], [6.12, 6.066, -10.213], [8.026, 4.099, -9.706], [6.043, 8.014, -8.603], [1.984, 8.014, -8.601], [2.233, 3.967, -8.517], [5.792, 3.968, -8.516], [4.014, 8.025, -7.239], [-0.0, 4.025, -7.171], [8.027, 8.03, -7.16], [4.012, 4.014, -6.81], [4.014, 6.117, -5.646], [4.014, 1.907, -5.646], [8.027, 6.017, -5.718], [8.027, 2.022, -5.724], [6.021, 2.007, -4.257], [6.021, 6.021, -4.257], [2.007, 2.007, -4.257], [2.007, 6.021, -4.257], [6.021, 4.014, -2.838], [6.021, 0.0, -2.838], [2.007, 4.014, -2.838], [2.007, 0.0, -2.838], [0.0, 0.0, -1.419], [0.0, 4.014, -1.419], [4.014, 0.0, -1.419], [4.014, 4.014, -1.419], [0.0, 2.007, 0.0], [0.0, 6.021, 0.0], [4.014, 2.007, 0.0], [4.014, 6.021, 0.0], [2.007, 6.021, 1.419], [2.007, 2.007, 1.419], [6.021, 6.021, 1.419], [6.021, 2.007, 1.419], [2.007, 0.0, 2.838], [2.007, 4.014, 2.838], [6.021, 0.0, 2.838], [6.021, 4.014, 2.838], [4.014, 4.014, 4.257], [4.014, 0.0, 4.257], [8.028, 4.014, 4.257], [8.028, 0.0, 4.257], [4.029, 6.021, 5.688], [4.054, 2.007, 5.672], [8.011, 6.021, 5.688], [7.987, 2.007, 5.672], [2.007, 2.009, 7.001], [2.006, 6.024, 7.061], [6.02, 6.023, 7.153], [6.02, 2.009, 7.177], [6.019, 4.029, 8.57], [6.019, 8.018, 8.57], [2.006, 0.026, 8.512], [2.006, 3.994, 8.511], [4.059, 7.934, 10.166], [7.977, 7.935, 10.166], [7.976, 4.118, 10.166], [4.06, 4.119, 10.166], [2.003, 2.014, 10.235], [3.992, 2.013, 11.678], [8.042, 2.013, 11.68], [8.015, 6.027, 11.799], [4.02, 6.027, 11.801], [2.003, 4.066, 11.899], [2.004, 7.989, 11.9], [6.017, 0.028, 11.869], [6.017, 3.998, 11.869], [6.019, 6.027, 13.676], [2.006, 2.013, 13.717], [6.016, 2.014, 13.717], [4.014, 0.046, 13.702], [4.014, 3.98, 13.702], [-0.008, 3.984, 13.702], [8.02, 0.042, 13.702], [2.002, 6.028, 13.73], [6.017, 4.023, 15.566], [6.017, 0.006, 15.561], [2.003, 4.016, 15.569], [2.003, 0.011, 15.573], [8.025, 6.027, 15.556], [8.024, 2.013, 15.579], [4.008, 6.027, 15.552], [4.009, 2.013, 15.583], [4.017, 0.004, 17.454], [4.011, 4.021, 17.454], [8.022, 0.008, 17.454], [8.028, 4.017, 17.454], [6.012, 6.034, 17.444], [6.017, 2.01, 17.459], [2.003, 6.023, 17.448], [1.998, 2.02, 17.464], [4.01, 6.026, 19.331], [4.017, 2.014, 19.341], [8.022, 6.026, 19.326], [8.015, 2.014, 19.346], [6.017, 0.001, 19.35], [6.017, 4.028, 19.332], [2.003, 0.0, 19.323], [2.003, 4.028, 19.341]]}}, {"contact_face": "(110)", "contact_strains_percent": [2.5, -2.1], "area_angstrom2": 64.4, "formula": "Al41As36Pt44V13", "electron_barrier_eV": 0.85, "hole_barrier_eV": 1.15, "interface_energy_J_per_m2": 0.39, "rough_electron_barriers_at_the_semiconductors_upper_and_lower_faces_from_the_field_in_its_middle_eV": [0.98, 0.72], "k_mesh": [4, 4, 1], "largest_force_eV_per_angstrom": 0.053, "relaxation_settled": true, "thickest_mixed_layer_angstrom": 2.0, "contact_atoms": 57, "contact_atoms_over_3.6_angstrom_from_the_semiconductors": 31, "structure_from_the_learned_potential": {"lattice_angstrom": [[-8.028, 0.0, 0.0], [-4.014, -8.028, 0.0], [1.141, 1.491, 39.75]], "species": ["V", "V", "Pt", "V", "Pt", "Pt", "Pt", "Pt", "Pt", "Pt", "Pt", "Pt", "Al", "V", "Al", "Al", "Pt", "Al", "Al", "Pt", "As", "As", "As", "As", "Al", "Al", "Al", "Al", "As", "As", "As", "As", "Al", "Al", "Al", "Al", "As", "As", "As", "As", "Al", "Al", "Al", "Al", "As", "As", "As", "As", "Al", "Al", "Al", "Al", "As", "As", "As", "As", "Al", "Al", "Al", "Al", "As", "As", "As", "As", "Al", "Al", "Al", "Al", "As", "As", "As", "As", "Al", "Al", "Al", "Al", "As", "As", "As", "As", "Al", "Al", "Al", "Al", "As", "As", "As", "As", "Al", "Pt", "Pt", "Al", "Al", "Pt", "Pt", "Pt", "Pt", "Al", "Pt", "Pt", "V", "Pt", "V", "V", "Pt", "Pt", "Pt", "Pt", "Pt", "Pt", "V", "V", "V", "Pt", "Pt", "Pt", "Pt", "Pt", "Pt", "Pt", "Pt", "Pt", "V", "V", "V", "Pt", "Pt", "Pt", "Pt", "Pt", "Pt", "Pt", "Pt", "Pt"], "cartesian_positions_angstrom": [[-7.572, -1.356, -16.538], [-7.567, -6.612, -16.532], [-3.563, -6.676, -16.459], [-3.575, -4.007, -16.395], [-7.576, -3.958, -16.37], [-3.542, -1.234, -16.364], [-5.667, -5.363, -15.008], [-5.531, -2.682, -14.981], [-9.514, -5.358, -14.98], [-1.552, -2.644, -14.959], [-5.617, -0.021, -14.816], [-1.449, -0.004, -14.757], [-3.524, -6.482, -13.969], [-3.63, -1.497, -13.857], [-7.466, -1.559, -13.859], [-7.611, -6.542, -13.813], [-3.612, -4.028, -13.199], [-9.139, -3.972, -12.92], [-5.301, -7.993, -12.309], [-7.663, -8.008, -11.816], [-4.0, -5.941, -11.47], [-8.111, -2.048, -11.435], [-4.044, -2.391, -11.378], [-8.043, -5.615, -11.312], [-6.077, -2.08, -9.992], [-6.016, -5.907, -9.97], [-10.059, -6.048, -9.96], [-2.102, -2.033, -9.918], [-6.01, -0.046, -8.591], [-6.019, -7.988, -8.575], [-10.038, -4.044, -8.502], [-6.014, -3.989, -8.467], [-8.017, -0.004, -7.122], [-8.026, -8.023, -7.123], [-8.04, -4.025, -7.078], [-4.0, -4.001, -7.067], [-4.012, -6.029, -5.692], [-8.031, -6.034, -5.683], [-8.032, -2.004, -5.691], [-4.009, -1.988, -5.682], [-6.021, -2.007, -4.257], [-2.007, -2.007, -4.257], [-6.021, -6.021, -4.257], [-10.034, -6.021, -4.257], [-10.034, -8.028, -2.838], [-6.021, -8.028, -2.838], [-6.021, -4.014, -2.838], [-2.007, -4.014, -2.838], [-4.014, -4.014, -1.419], [-8.028, -4.014, -1.419], [-4.014, -8.028, -1.419], [-4.014, 0.0, -1.419], [-4.014, -2.007, 0.0], [-8.028, -2.007, 0.0], [-4.014, -6.021, 0.0], [-8.028, -6.021, 0.0], [-10.034, -6.021, 1.419], [-6.021, -6.021, 1.419], [-6.021, -2.007, 1.419], [-2.007, -2.007, 1.419], [-2.007, -4.014, 2.838], [-6.021, -4.014, 2.838], [-6.021, 0.0, 2.838], [-2.007, 0.0, 2.838], [-8.028, -8.028, 4.257], [-4.014, -8.028, 4.257], [-4.014, -4.014, 4.257], [-8.028, -4.014, 4.257], [-8.028, -6.004, 5.685], [-4.018, -6.002, 5.692], [-4.009, -2.025, 5.681], [-8.025, -2.026, 5.678], [-6.017, -2.103, 7.092], [-10.031, -5.927, 7.105], [-2.001, -2.075, 7.096], [-6.028, -5.943, 7.112], [-6.155, -0.009, 8.372], [-2.162, -0.006, 8.431], [-9.783, -3.985, 8.64], [-5.792, -4.022, 8.64], [-0.132, -0.026, 9.753], [-4.208, -0.069, 9.794], [-7.677, -3.97, 10.229], [-3.648, -4.023, 10.19], [-8.375, -6.152, 11.252], [-4.572, -1.977, 11.307], [-4.295, -6.164, 11.289], [-8.545, -1.837, 11.336], [-6.322, -5.391, 12.523], [-10.338, -5.101, 12.513], [-6.587, -2.93, 12.56], [-2.568, -2.63, 12.646], [-10.466, -7.874, 12.888], [-4.466, -1.303, 13.754], [-8.301, -6.562, 13.775], [-8.474, -1.247, 13.798], [-4.436, -6.505, 13.815], [-8.488, -3.914, 13.92], [-6.378, -4.918, 14.967], [-2.443, -2.598, 15.142], [-6.427, -7.844, 15.173], [-10.442, -7.829, 15.313], [-10.571, -5.188, 15.254], [-6.376, -2.413, 15.328], [-4.396, -1.165, 16.497], [-8.43, -3.832, 16.5], [-8.405, -6.483, 16.486], [-4.432, -3.824, 16.512], [-4.498, -6.477, 16.494], [-8.46, -1.159, 16.524], [-2.412, -2.487, 17.901], [-10.444, -7.838, 17.925], [-6.442, -5.163, 17.828], [-6.443, -2.496, 17.923], [-6.443, -7.836, 17.864], [-10.446, -5.158, 17.892], [-4.424, -1.148, 19.243], [-4.429, -6.501, 19.239], [-8.448, -3.824, 19.266], [-4.424, -3.824, 19.264], [-8.45, -1.145, 19.253], [-8.445, -6.502, 19.237], [-10.448, -5.163, 20.612], [-6.436, -2.486, 20.71], [-6.434, -7.837, 20.607], [-6.438, -5.169, 20.596], [-2.422, -2.483, 20.628], [-10.454, -7.841, 20.614], [-4.424, -3.826, 21.98], [-8.476, -1.155, 22.001], [-8.433, -6.51, 21.996], [-4.434, -6.509, 22.014], [-8.449, -3.826, 21.994], [-4.398, -1.154, 21.989]]}, "structure_relaxed_in_r2scan": {"lattice_angstrom": [[-8.028, 0.0, 0.0], [-4.014, -8.028, 0.0], [1.174, 1.469, 39.742]], "species": ["V", "V", "Pt", "V", "Pt", "Pt", "Pt", "Pt", "Pt", "Pt", "Pt", "Pt", "Al", "V", "Al", "Al", "Pt", "Al", "Al", "Pt", "As", "As", "As", "As", "Al", "Al", "Al", "Al", "As", "As", "As", "As", "Al", "Al", "Al", "Al", "As", "As", "As", "As", "Al", "Al", "Al", "Al", "As", "As", "As", "As", "Al", "Al", "Al", "Al", "As", "As", "As", "As", "Al", "Al", "Al", "Al", "As", "As", "As", "As", "Al", "Al", "Al", "Al", "As", "As", "As", "As", "Al", "Al", "Al", "Al", "As", "As", "As", "As", "Al", "Al", "Al", "Al", "As", "As", "As", "As", "Al", "Pt", "Pt", "Al", "Al", "Pt", "Pt", "Pt", "Pt", "Al", "Pt", "Pt", "V", "Pt", "V", "V", "Pt", "Pt", "Pt", "Pt", "Pt", "Pt", "V", "V", "V", "Pt", "Pt", "Pt", "Pt", "Pt", "Pt", "Pt", "Pt", "Pt", "V", "V", "V", "Pt", "Pt", "Pt", "Pt", "Pt", "Pt", "Pt", "Pt", "Pt"], "cartesian_positions_angstrom": [[-7.558, -1.334, -16.524], [-7.58, -6.59, -16.549], [-3.552, -6.671, -16.448], [-3.591, -3.993, -16.381], [-7.568, -3.947, -16.387], [-3.537, -1.157, -16.353], [-5.635, -5.344, -15.025], [-5.548, -2.649, -15.004], [-9.527, -5.326, -14.984], [-1.532, -2.616, -14.984], [-5.619, 0.004, -14.766], [-1.441, 0.018, -14.733], [-3.518, -6.452, -13.95], [-3.614, -1.556, -13.917], [-7.483, -1.56, -13.856], [-7.592, -6.474, -13.877], [-3.696, -4.024, -13.145], [-9.229, -3.965, -12.932], [-5.329, -7.992, -12.305], [-7.738, -7.988, -11.918], [-4.035, -5.977, -11.427], [-8.114, -2.054, -11.436], [-4.013, -2.342, -11.358], [-8.047, -5.606, -11.332], [-6.078, -2.07, -9.996], [-6.038, -5.904, -9.964], [-10.067, -6.076, -9.978], [-2.071, -2.056, -9.898], [-6.012, -0.05, -8.57], [-6.024, -7.993, -8.572], [-10.022, -4.07, -8.5], [-6.009, -3.986, -8.461], [-8.029, -0.007, -7.128], [-8.021, -8.034, -7.124], [-8.029, -4.031, -7.071], [-3.991, -4.006, -7.072], [-4.011, -6.034, -5.686], [-8.028, -6.043, -5.677], [-8.032, -2.003, -5.685], [-4.007, -1.995, -5.676], [-6.021, -2.007, -4.257], [-2.007, -2.007, -4.257], [-6.021, -6.021, -4.257], [-10.034, -6.021, -4.257], [-10.034, -8.028, -2.838], [-6.021, -8.028, -2.838], [-6.021, -4.014, -2.838], [-2.007, -4.014, -2.838], [-4.014, -4.014, -1.419], [-8.028, -4.014, -1.419], [-4.014, -8.028, -1.419], [-4.014, 0.0, -1.419], [-4.014, -2.007, 0.0], [-8.028, -2.007, 0.0], [-4.014, -6.021, 0.0], [-8.028, -6.021, 0.0], [-10.034, -6.021, 1.419], [-6.021, -6.021, 1.419], [-6.021, -2.007, 1.419], [-2.007, -2.007, 1.419], [-2.007, -4.014, 2.838], [-6.021, -4.014, 2.838], [-6.021, 0.0, 2.838], [-2.007, 0.0, 2.838], [-8.028, -8.028, 4.257], [-4.014, -8.028, 4.257], [-4.014, -4.014, 4.257], [-8.028, -4.014, 4.257], [-8.075, -6.012, 5.666], [-4.046, -6.007, 5.688], [-4.034, -2.018, 5.683], [-8.064, -2.014, 5.665], [-6.065, -2.049, 7.081], [-10.067, -5.947, 7.119], [-2.028, -2.06, 7.115], [-6.083, -5.977, 7.085], [-6.171, -0.0, 8.43], [-2.162, 0.006, 8.447], [-9.867, -3.995, 8.636], [-6.002, -4.015, 8.564], [-0.158, 0.042, 9.828], [-4.193, -0.066, 9.838], [-7.812, -3.945, 10.302], [-3.926, -4.012, 9.939], [-8.288, -6.175, 11.331], [-4.48, -2.014, 11.291], [-4.214, -6.042, 11.305], [-8.633, -1.805, 11.357], [-6.23, -5.294, 12.577], [-10.245, -5.16, 12.662], [-6.552, -2.823, 12.494], [-2.556, -2.699, 12.699], [-10.42, -7.929, 12.864], [-4.476, -1.345, 13.772], [-8.169, -6.576, 13.825], [-8.418, -1.249, 13.83], [-4.376, -6.475, 13.846], [-8.397, -3.891, 13.942], [-6.331, -4.956, 15.061], [-2.401, -2.554, 15.166], [-6.37, -7.875, 15.2], [-10.381, -7.836, 15.295], [-10.502, -5.2, 15.267], [-6.325, -2.455, 15.29], [-4.367, -1.185, 16.518], [-8.407, -3.847, 16.494], [-8.368, -6.504, 16.515], [-4.355, -3.844, 16.506], [-4.423, -6.495, 16.522], [-8.388, -1.172, 16.539], [-2.379, -2.495, 17.916], [-10.403, -7.85, 17.914], [-6.398, -5.166, 17.835], [-6.388, -2.513, 17.914], [-6.391, -7.857, 17.87], [-10.404, -5.166, 17.926], [-4.394, -1.146, 19.257], [-4.386, -6.513, 19.241], [-8.396, -3.829, 19.263], [-4.385, -3.827, 19.274], [-8.4, -1.156, 19.266], [-8.399, -6.506, 19.24], [-10.405, -5.165, 20.63], [-6.396, -2.496, 20.702], [-6.389, -7.856, 20.613], [-6.393, -5.184, 20.604], [-2.38, -2.493, 20.624], [-10.416, -7.84, 20.64], [-4.385, -3.83, 21.971], [-8.435, -1.148, 21.99], [-8.396, -6.51, 21.993], [-4.392, -6.502, 22.022], [-8.397, -3.826, 21.991], [-4.364, -1.151, 21.988]]}}, {"contact_face": "(100)", "contact_strains_percent": [3.9, 2.5], "area_angstrom2": 64.4, "formula": "Al35As28Pt42V13", "electron_barrier_eV": 0.79, "hole_barrier_eV": 1.21, "interface_energy_J_per_m2": 0.25, "rough_electron_barriers_at_the_semiconductors_upper_and_lower_faces_from_the_field_in_its_middle_eV": [0.17, 1.4], "k_mesh": [4, 4, 1], "largest_force_eV_per_angstrom": 0.117, "relaxation_settled": true, "thickest_mixed_layer_angstrom": 0.3, "contact_atoms": 55, "contact_atoms_over_3.6_angstrom_from_the_semiconductors": 29, "structure_from_the_learned_potential": {"lattice_angstrom": [[8.028, 0.0, 0.0], [0.0, 8.028, 0.0], [-4.015, 0.084, 34.811]], "species": ["Pt", "Pt", "Pt", "Pt", "Pt", "Pt", "V", "V", "Al", "Pt", "V", "Pt", "Pt", "Pt", "Pt", "Pt", "Al", "Al", "Al", "Al", "As", "As", "As", "As", "Al", "Al", "Al", "Al", "As", "As", "As", "As", "Al", "Al", "Al", "Al", "As", "As", "As", "As", "Al", "Al", "Al", "Al", "As", "As", "As", "As", "Al", "Al", "Al", "Al", "As", "As", "As", "As", "Al", "Al", "Al", "Al", "As", "As", "As", "As", "Al", "Al", "Al", "Al", "As", "As", "As", "As", "Al", "Al", "Al", "Al", "Al", "Al", "Pt", "Pt", "Pt", "Pt", "Pt", "Pt", "V", "V", "Pt", "Pt", "Pt", "Pt", "V", "V", "Pt", "Pt", "V", "V", "Pt", "Pt", "Pt", "Pt", "Pt", "Pt", "V", "V", "Pt", "Pt", "Pt", "Pt", "Pt", "Pt", "V", "V", "Pt", "Pt", "Pt", "Pt", "Pt", "Pt"], "cartesian_positions_angstrom": [[2.007, 6.038, -13.548], [2.006, 1.984, -13.55], [6.02, 6.093, -13.528], [6.018, 1.93, -13.529], [7.981, 8.025, -13.544], [4.053, 8.025, -13.542], [0.033, 4.01, -13.433], [3.99, 4.01, -13.434], [2.003, 8.025, -11.895], [6.021, 4.012, -11.735], [6.023, 8.025, -11.71], [2.006, 4.012, -11.68], [4.008, 6.092, -11.568], [8.033, 6.096, -11.568], [4.005, 1.928, -11.57], [8.031, 1.926, -11.57], [6.02, 5.881, -10.006], [6.018, 2.14, -10.008], [2.007, 5.919, -9.988], [2.004, 2.107, -9.987], [6.022, 8.023, -8.672], [2.009, 8.026, -8.602], [2.005, 4.012, -8.41], [6.019, 4.009, -8.389], [4.019, 0.0, -7.18], [8.026, 0.001, -7.179], [4.007, 4.013, -7.021], [0.003, 4.013, -7.021], [4.017, 6.055, -5.682], [4.017, 1.971, -5.681], [8.024, 6.055, -5.682], [8.024, 1.972, -5.681], [6.021, 2.007, -4.257], [6.021, 6.021, -4.257], [2.007, 2.007, -4.257], [2.007, 6.021, -4.257], [6.021, 4.014, -2.838], [6.021, 0.0, -2.838], [2.007, 4.014, -2.838], [2.007, 0.0, -2.838], [0.0, 0.0, -1.419], [0.0, 4.014, -1.419], [4.014, 0.0, -1.419], [4.014, 4.014, -1.419], [0.0, 2.007, 0.0], [0.0, 6.021, 0.0], [4.014, 2.007, 0.0], [4.014, 6.021, 0.0], [2.007, 6.021, 1.419], [2.007, 2.007, 1.419], [6.021, 6.021, 1.419], [6.021, 2.007, 1.419], [2.007, 0.0, 2.838], [2.007, 4.014, 2.838], [6.021, 0.0, 2.838], [6.021, 4.014, 2.838], [4.014, 4.014, 4.257], [4.014, 0.0, 4.257], [8.028, 4.014, 4.257], [8.028, 0.0, 4.257], [4.013, 6.018, 5.712], [4.014, 2.007, 5.687], [8.027, 6.018, 5.712], [8.028, 2.007, 5.687], [6.021, 2.031, 7.08], [2.007, 2.031, 7.08], [2.006, 6.041, 7.111], [6.02, 6.041, 7.111], [6.025, 0.025, 8.558], [2.011, 0.025, 8.559], [6.016, 4.031, 8.569], [2.002, 4.031, 8.569], [4.019, 7.934, 10.113], [0.004, 7.933, 10.113], [8.027, 4.323, 10.298], [4.012, 4.323, 10.298], [6.022, 2.211, 10.357], [2.009, 2.211, 10.357], [8.028, 1.978, 11.666], [4.015, 1.978, 11.666], [8.025, 6.227, 11.846], [4.011, 6.227, 11.846], [2.007, 4.126, 12.052], [6.021, 4.126, 12.051], [2.006, 7.986, 12.136], [6.019, 7.986, 12.137], [2.003, 2.013, 13.78], [6.017, 2.013, 13.779], [8.024, 0.113, 13.816], [4.01, 0.113, 13.816], [4.017, 4.1, 13.86], [8.027, 4.1, 13.86], [2.006, 6.145, 13.873], [6.02, 6.144, 13.873], [2.009, 0.093, 15.727], [6.022, 0.093, 15.725], [2.005, 4.08, 15.674], [6.019, 4.08, 15.677], [4.012, 2.144, 15.677], [8.026, 2.144, 15.677], [4.013, 6.045, 15.711], [8.027, 6.044, 15.711], [0.011, 4.092, 17.577], [4.005, 4.093, 17.576], [8.022, 0.086, 17.549], [4.012, 0.086, 17.55], [2.006, 6.135, 17.563], [6.02, 6.149, 17.562], [2.005, 2.056, 17.556], [6.019, 2.043, 17.554], [6.022, 0.079, 19.418], [2.006, 0.08, 19.423], [6.017, 4.095, 19.398], [2.003, 4.095, 19.451], [8.028, 2.143, 19.417], [4.01, 2.144, 19.418], [8.027, 6.049, 19.421], [4.011, 6.048, 19.421]]}, "structure_relaxed_in_r2scan": {"lattice_angstrom": [[8.028, 0.0, 0.0], [0.0, 8.028, 0.0], [-4.018, 0.08, 34.769]], "species": ["Pt", "Pt", "Pt", "Pt", "Pt", "Pt", "V", "V", "Al", "Pt", "V", "Pt", "Pt", "Pt", "Pt", "Pt", "Al", "Al", "Al", "Al", "As", "As", "As", "As", "Al", "Al", "Al", "Al", "As", "As", "As", "As", "Al", "Al", "Al", "Al", "As", "As", "As", "As", "Al", "Al", "Al", "Al", "As", "As", "As", "As", "Al", "Al", "Al", "Al", "As", "As", "As", "As", "Al", "Al", "Al", "Al", "As", "As", "As", "As", "Al", "Al", "Al", "Al", "As", "As", "As", "As", "Al", "Al", "Al", "Al", "Al", "Al", "Pt", "Pt", "Pt", "Pt", "Pt", "Pt", "V", "V", "Pt", "Pt", "Pt", "Pt", "V", "V", "Pt", "Pt", "V", "V", "Pt", "Pt", "Pt", "Pt", "Pt", "Pt", "V", "V", "Pt", "Pt", "Pt", "Pt", "Pt", "Pt", "V", "V", "Pt", "Pt", "Pt", "Pt", "Pt", "Pt"], "cartesian_positions_angstrom": [[2.006, 6.007, -13.543], [2.007, 2.014, -13.544], [6.02, 6.137, -13.52], [6.02, 1.884, -13.52], [7.999, 8.025, -13.533], [4.04, 8.025, -13.531], [0.065, 4.012, -13.411], [3.951, 4.012, -13.41], [2.006, 8.024, -11.904], [6.022, 4.01, -11.802], [6.021, 8.024, -11.701], [2.007, 4.011, -11.65], [4.004, 6.108, -11.557], [8.038, 6.109, -11.557], [4.004, 1.913, -11.557], [8.038, 1.913, -11.557], [6.021, 5.842, -10.008], [6.02, 2.179, -10.007], [2.007, 5.941, -9.98], [2.007, 2.08, -9.98], [6.021, 8.024, -8.697], [2.007, 8.025, -8.577], [2.007, 4.011, -8.415], [6.021, 4.011, -8.365], [4.029, -0.001, -7.194], [8.013, -0.002, -7.194], [4.004, 4.012, -7.023], [0.009, 4.012, -7.023], [4.017, 6.06, -5.672], [4.017, 1.965, -5.672], [8.024, 6.06, -5.672], [8.024, 1.965, -5.672], [6.021, 2.007, -4.257], [6.021, 6.021, -4.257], [2.007, 2.007, -4.257], [2.007, 6.021, -4.257], [6.021, 4.014, -2.838], [6.021, 0.0, -2.838], [2.007, 4.014, -2.838], [2.007, 0.0, -2.838], [0.0, 0.0, -1.419], [0.0, 4.014, -1.419], [4.014, 0.0, -1.419], [4.014, 4.014, -1.419], [0.0, 2.007, 0.0], [0.0, 6.021, 0.0], [4.014, 2.007, 0.0], [4.014, 6.021, 0.0], [2.007, 6.021, 1.419], [2.007, 2.007, 1.419], [6.021, 6.021, 1.419], [6.021, 2.007, 1.419], [2.007, 0.0, 2.838], [2.007, 4.014, 2.838], [6.021, 0.0, 2.838], [6.021, 4.014, 2.838], [4.014, 4.014, 4.257], [4.014, 0.0, 4.257], [8.028, 4.014, 4.257], [8.028, 0.0, 4.257], [4.011, 6.021, 5.702], [4.012, 2.009, 5.682], [8.026, 6.022, 5.702], [8.026, 2.009, 5.682], [6.019, 2.049, 7.088], [2.005, 2.045, 7.089], [2.005, 6.047, 7.114], [6.018, 6.043, 7.111], [6.018, 0.034, 8.565], [2.004, 0.034, 8.573], [6.017, 4.045, 8.582], [2.003, 4.042, 8.577], [4.015, 7.924, 10.132], [-0.008, 7.924, 10.132], [8.033, 4.314, 10.326], [4.001, 4.314, 10.325], [6.017, 2.206, 10.377], [2.003, 2.216, 10.388], [8.021, 1.963, 11.69], [4.012, 1.963, 11.69], [8.022, 6.226, 11.852], [4.012, 6.226, 11.852], [2.003, 4.133, 12.021], [6.017, 4.137, 11.994], [2.003, 7.979, 12.182], [6.017, 7.985, 12.206], [2.003, 2.004, 13.764], [6.017, 2.032, 13.765], [8.021, 0.1, 13.836], [4.012, 0.099, 13.835], [4.026, 4.095, 13.886], [8.008, 4.095, 13.885], [2.003, 6.152, 13.848], [6.016, 6.123, 13.847], [2.004, 0.091, 15.75], [6.017, 0.092, 15.72], [2.002, 4.076, 15.635], [6.016, 4.077, 15.686], [4.01, 2.151, 15.68], [8.024, 2.151, 15.68], [4.01, 6.021, 15.701], [8.023, 6.02, 15.701], [0.032, 4.09, 17.567], [3.975, 4.09, 17.567], [8.037, 0.08, 17.534], [3.995, 0.08, 17.535], [2.003, 6.11, 17.555], [6.017, 6.183, 17.547], [2.003, 2.063, 17.55], [6.016, 1.992, 17.543], [6.018, 0.073, 19.404], [2.003, 0.074, 19.4], [6.016, 4.089, 19.324], [2.001, 4.088, 19.46], [8.027, 2.159, 19.4], [4.006, 2.16, 19.4], [8.027, 6.024, 19.402], [4.006, 6.023, 19.402]]}}, {"contact_face": "(001)", "contact_strains_percent": [3.9, 3.9], "area_angstrom2": 80.6, "formula": "Al46As40Pt60V15", "electron_barrier_eV": 1.07, "hole_barrier_eV": 0.93, "interface_energy_J_per_m2": 0.13, "k_mesh": [4, 4, 1], "largest_force_eV_per_angstrom": 0.085, "relaxation_settled": true, "thickest_mixed_layer_angstrom": 0.8, "contact_atoms": 75, "contact_atoms_over_3.6_angstrom_from_the_semiconductors": 42, "structure_from_the_learned_potential": {"lattice_angstrom": [[4.014, 8.028, 0.0], [-8.028, 4.014, 0.0], [2.79, 2.241, 38.458]], "species": ["Pt", "V", "Pt", "Pt", "Pt", "V", "V", "V", "V", "Pt", "Pt", "Pt", "Pt", "Pt", "Pt", "Pt", "Pt", "Pt", "Pt", "Pt", "Al", "Al", "Al", "Al", "Pt", "Al", "Al", "As", "As", "As", "As", "As", "Al", "Al", "Al", "Al", "Al", "As", "As", "As", "As", "As", "Al", "Al", "Al", "Al", "Al", "As", "As", "As", "As", "As", "Al", "Al", "Al", "Al", "Al", "As", "As", "As", "As", "As", "Al", "Al", "Al", "Al", "Al", "As", "As", "As", "As", "As", "Al", "Al", "Al", "Al", "Al", "As", "As", "As", "As", "As", "Al", "Al", "Al", "Al", "Al", "As", "As", "As", "As", "As", "Al", "Al", "Al", "Al", "Al", "As", "As", "As", "As", "As", "Pt", "Pt", "Pt", "Pt", "Al", "Al", "Al", "Al", "Al", "Pt", "Pt", "Pt", "Pt", "Pt", "Pt", "Pt", "Pt", "Pt", "Pt", "V", "V", "V", "V", "V", "Pt", "Pt", "Pt", "Pt", "Pt", "Pt", "Pt", "Pt", "Pt", "Pt", "Pt", "Pt", "Pt", "Pt", "Pt", "V", "V", "V", "V", "V", "Pt", "Pt", "Pt", "Pt", "Pt", "Pt", "Pt", "Pt", "Pt", "Pt", "Pt", "Pt", "Pt", "Pt", "Pt"], "cartesian_positions_angstrom": [[-4.307, 3.228, -13.869], [-0.7, 8.482, -13.845], [-3.485, 8.965, -13.798], [-0.999, 5.643, -13.792], [-6.73, 6.414, -13.786], [-7.108, 3.665, -13.823], [-3.944, 6.002, -13.812], [-1.416, 2.875, -13.802], [1.722, 5.271, -13.778], [2.124, 8.006, -13.711], [-2.701, 4.467, -12.039], [-3.049, 1.684, -12.024], [-2.326, 7.237, -12.032], [-5.479, 4.836, -11.99], [-5.086, 7.6, -11.947], [-1.892, 10.122, -11.949], [0.15, 4.044, -11.881], [-4.755, 10.452, -11.833], [-0.312, 1.311, -11.8], [0.457, 6.832, -11.695], [-3.454, 8.846, -10.457], [-0.582, 8.686, -10.319], [-1.321, 5.694, -10.296], [-6.565, 6.307, -10.252], [-4.263, 3.125, -10.018], [-1.822, 1.88, -9.89], [1.906, 6.203, -9.832], [-6.059, 4.273, -8.706], [-1.935, 3.986, -8.597], [1.942, 4.078, -8.545], [-2.053, 7.714, -8.543], [1.998, 8.065, -8.294], [-4.074, 4.056, -7.276], [-7.921, 3.945, -7.117], [-4.08, 7.963, -7.085], [0.001, 3.99, -7.033], [-0.074, 8.084, -7.0], [-0.028, 10.134, -5.706], [-4.009, 5.974, -5.691], [-3.994, 9.989, -5.694], [0.022, 1.958, -5.679], [-0.019, 6.022, -5.66], [2.007, 6.021, -4.257], [-2.007, 2.007, -4.257], [-2.007, 6.021, -4.257], [-2.007, 10.034, -4.257], [-6.021, 6.021, -4.257], [2.007, 8.028, -2.838], [-2.007, 4.014, -2.838], [-2.007, 8.028, -2.838], [-6.021, 4.014, -2.838], [2.007, 4.014, -2.838], [-4.014, 8.028, -1.419], [4.014, 8.028, -1.419], [0.0, 4.014, -1.419], [0.0, 8.028, -1.419], [-4.014, 4.014, -1.419], [-4.014, 10.034, 0.0], [0.0, 2.007, 0.0], [0.0, 6.021, 0.0], [-4.014, 2.007, 0.0], [-4.014, 6.021, 0.0], [-2.007, 6.021, 1.419], [-2.007, 10.034, 1.419], [-6.021, 6.021, 1.419], [2.007, 6.021, 1.419], [-2.007, 2.007, 1.419], [-2.007, 8.028, 2.838], [-6.021, 4.014, 2.838], [2.007, 4.014, 2.838], [2.007, 8.028, 2.838], [-2.007, 4.014, 2.838], [0.0, 4.014, 4.257], [0.0, 8.028, 4.257], [-4.014, 4.014, 4.257], [-4.014, 8.028, 4.257], [0.0, 0.0, 4.257], [0.025, 6.03, 5.681], [-4.013, 2.006, 5.669], [-4.034, 6.022, 5.693], [-4.029, 10.046, 5.688], [0.008, 1.984, 5.676], [-1.997, 6.055, 7.06], [-2.01, 10.107, 7.075], [-2.002, 1.912, 7.078], [-6.041, 5.996, 7.136], [2.011, 6.038, 7.149], [-1.968, 3.974, 8.349], [-1.973, 8.113, 8.464], [-6.022, 8.011, 8.546], [-6.042, 4.011, 8.631], [2.008, 8.005, 8.647], [-3.882, 3.941, 9.839], [-0.066, 4.009, 9.872], [-3.951, 8.001, 9.882], [-0.072, 8.066, 10.022], [-4.004, 12.02, 10.167], [-3.49, 5.967, 11.14], [-0.457, 5.97, 11.309], [-4.548, 9.877, 11.402], [-3.872, 2.087, 11.411], [-0.146, 2.095, 11.408], [1.473, 5.717, 12.894], [-3.261, 11.267, 13.019], [-2.004, 2.298, 13.024], [-4.364, 6.037, 13.289], [-4.775, 3.058, 13.508], [1.023, 2.239, 13.548], [-1.521, 5.525, 13.566], [-3.967, 8.702, 13.614], [1.755, 7.974, 13.668], [-0.302, 3.862, 15.042], [-3.093, 4.226, 15.102], [-5.95, 4.646, 15.152], [0.103, 6.68, 15.184], [-2.652, 7.127, 15.191], [-2.28, 9.861, 15.237], [-0.675, 1.085, 15.242], [-5.557, 7.556, 15.229], [0.467, 9.501, 15.236], [2.924, 6.3, 15.29], [-1.885, 2.694, 17.041], [-4.313, 5.877, 17.069], [1.297, 5.102, 17.074], [-1.118, 8.293, 17.054], [-3.5, 11.514, 17.105], [-4.712, 3.131, 17.076], [0.921, 2.292, 17.075], [-1.507, 5.447, 17.031], [-3.904, 8.674, 17.104], [1.687, 7.913, 17.101], [-3.098, 4.289, 18.968], [-5.518, 7.496, 18.979], [0.088, 6.688, 18.975], [-2.303, 9.904, 18.978], [-0.692, 1.081, 18.974], [0.503, 9.518, 18.979], [-5.915, 4.686, 18.982], [-0.301, 3.887, 18.958], [-2.696, 7.077, 18.974], [2.906, 6.297, 18.981], [0.907, 2.279, 20.862], [-1.488, 5.482, 20.862], [-3.907, 8.697, 20.855], [1.708, 7.903, 20.861], [-4.717, 3.072, 20.865], [-1.896, 2.678, 20.87], [-4.32, 5.892, 20.863], [1.306, 5.086, 20.865], [-1.101, 8.314, 20.87], [-3.511, 11.51, 20.871], [-0.269, 3.857, 22.768], [-2.711, 7.103, 22.734], [2.939, 6.269, 22.759], [0.502, 9.497, 22.785], [-5.942, 4.708, 22.765], [-0.7, 1.076, 22.778], [-3.113, 4.278, 22.721], [-5.531, 7.481, 22.772], [0.126, 6.7, 22.75], [-2.292, 9.918, 22.795]]}, "structure_relaxed_in_r2scan": {"lattice_angstrom": [[4.014, 8.028, 0.0], [-8.028, 4.014, 0.0], [2.799, 2.241, 38.385]], "species": ["Pt", "V", "Pt", "Pt", "Pt", "V", "V", "V", "V", "Pt", "Pt", "Pt", "Pt", "Pt", "Pt", "Pt", "Pt", "Pt", "Pt", "Pt", "Al", "Al", "Al", "Al", "Pt", "Al", "Al", "As", "As", "As", "As", "As", "Al", "Al", "Al", "Al", "Al", "As", "As", "As", "As", "As", "Al", "Al", "Al", "Al", "Al", "As", "As", "As", "As", "As", "Al", "Al", "Al", "Al", "Al", "As", "As", "As", "As", "As", "Al", "Al", "Al", "Al", "Al", "As", "As", "As", "As", "As", "Al", "Al", "Al", "Al", "Al", "As", "As", "As", "As", "As", "Al", "Al", "Al", "Al", "Al", "As", "As", "As", "As", "As", "Al", "Al", "Al", "Al", "Al", "As", "As", "As", "As", "As", "Pt", "Pt", "Pt", "Pt", "Al", "Al", "Al", "Al", "Al", "Pt", "Pt", "Pt", "Pt", "Pt", "Pt", "Pt", "Pt", "Pt", "Pt", "V", "V", "V", "V", "V", "Pt", "Pt", "Pt", "Pt", "Pt", "Pt", "Pt", "Pt", "Pt", "Pt", "Pt", "Pt", "Pt", "Pt", "Pt", "V", "V", "V", "V", "V", "Pt", "Pt", "Pt", "Pt", "Pt", "Pt", "Pt", "Pt", "Pt", "Pt", "Pt", "Pt", "Pt", "Pt", "Pt"], "cartesian_positions_angstrom": [[-4.34, 3.251, -13.866], [-0.712, 8.483, -13.886], [-3.486, 8.976, -13.799], [-0.976, 5.615, -13.798], [-6.737, 6.424, -13.775], [-7.113, 3.662, -13.83], [-3.965, 5.986, -13.824], [-1.406, 2.894, -13.796], [1.717, 5.266, -13.786], [2.121, 7.96, -13.723], [-2.711, 4.462, -12.046], [-3.068, 1.66, -12.06], [-2.313, 7.233, -12.068], [-5.492, 4.828, -11.973], [-5.079, 7.609, -11.971], [-1.896, 10.091, -11.94], [0.136, 4.041, -11.874], [-4.745, 10.45, -11.829], [-0.315, 1.278, -11.833], [0.453, 6.843, -11.696], [-3.456, 8.797, -10.47], [-0.588, 8.69, -10.293], [-1.364, 5.679, -10.307], [-6.538, 6.356, -10.277], [-4.291, 3.132, -10.06], [-1.822, 1.918, -9.922], [1.904, 6.176, -9.829], [-6.006, 4.332, -8.696], [-1.927, 3.982, -8.566], [1.936, 4.088, -8.508], [-2.057, 7.692, -8.53], [2.001, 8.079, -8.327], [-4.048, 4.071, -7.246], [-7.92, 3.955, -7.139], [-4.08, 7.968, -7.069], [0.005, 3.994, -7.007], [-0.059, 8.087, -7.014], [-0.024, 10.132, -5.698], [-4.011, 5.983, -5.668], [-3.994, 10.001, -5.693], [0.021, 1.951, -5.672], [-0.016, 6.036, -5.652], [2.007, 6.021, -4.257], [-2.007, 2.007, -4.257], [-2.007, 6.021, -4.257], [-2.007, 10.034, -4.257], [-6.021, 6.021, -4.257], [2.007, 8.028, -2.838], [-2.007, 4.014, -2.838], [-2.007, 8.028, -2.838], [-6.021, 4.014, -2.838], [2.007, 4.014, -2.838], [-4.014, 8.028, -1.419], [4.014, 8.028, -1.419], [0.0, 4.014, -1.419], [0.0, 8.028, -1.419], [-4.014, 4.014, -1.419], [-4.014, 10.034, 0.0], [0.0, 2.007, 0.0], [0.0, 6.021, 0.0], [-4.014, 2.007, 0.0], [-4.014, 6.021, 0.0], [-2.007, 6.021, 1.419], [-2.007, 10.034, 1.419], [-6.021, 6.021, 1.419], [2.007, 6.021, 1.419], [-2.007, 2.007, 1.419], [-2.007, 8.028, 2.838], [-6.021, 4.014, 2.838], [2.007, 4.014, 2.838], [2.007, 8.028, 2.838], [-2.007, 4.014, 2.838], [0.0, 4.014, 4.257], [0.0, 8.028, 4.257], [-4.014, 4.014, 4.257], [-4.014, 8.028, 4.257], [0.0, 0.0, 4.257], [0.021, 6.031, 5.68], [-4.017, 2.008, 5.666], [-4.041, 6.022, 5.696], [-4.031, 10.046, 5.69], [0.007, 1.985, 5.674], [-2.002, 6.056, 7.07], [-2.009, 10.111, 7.085], [-2.007, 1.917, 7.078], [-6.05, 5.992, 7.147], [2.004, 6.036, 7.154], [-1.971, 3.972, 8.355], [-1.985, 8.118, 8.463], [-6.048, 8.01, 8.546], [-6.054, 4.01, 8.64], [2.002, 8.011, 8.646], [-3.888, 3.983, 9.841], [-0.082, 4.018, 9.9], [-3.978, 8.024, 9.874], [-0.081, 8.077, 10.019], [-4.023, 11.993, 10.179], [-3.398, 6.01, 11.11], [-0.5, 5.988, 11.317], [-4.57, 9.876, 11.417], [-3.902, 2.111, 11.391], [-0.128, 2.076, 11.409], [1.467, 5.665, 12.907], [-3.278, 11.243, 13.043], [-2.023, 2.206, 12.97], [-4.343, 6.062, 13.261], [-4.787, 3.012, 13.552], [1.022, 2.222, 13.574], [-1.5, 5.561, 13.611], [-3.951, 8.692, 13.634], [1.748, 7.919, 13.696], [-0.296, 3.862, 15.07], [-3.079, 4.235, 15.122], [-5.925, 4.648, 15.182], [0.117, 6.678, 15.225], [-2.652, 7.114, 15.232], [-2.272, 9.835, 15.268], [-0.677, 1.082, 15.233], [-5.554, 7.551, 15.255], [0.492, 9.504, 15.232], [2.947, 6.292, 15.297], [-1.882, 2.686, 17.051], [-4.314, 5.878, 17.078], [1.302, 5.114, 17.081], [-1.101, 8.283, 17.056], [-3.5, 11.502, 17.1], [-4.681, 3.118, 17.08], [0.905, 2.276, 17.077], [-1.497, 5.439, 17.053], [-3.903, 8.661, 17.116], [1.689, 7.916, 17.114], [-3.087, 4.292, 18.965], [-5.522, 7.486, 18.96], [0.088, 6.684, 18.971], [-2.294, 9.9, 18.958], [-0.69, 1.081, 18.954], [0.504, 9.519, 18.972], [-5.904, 4.684, 18.96], [-0.296, 3.887, 18.951], [-2.688, 7.071, 18.964], [2.906, 6.29, 18.953], [0.908, 2.271, 20.825], [-1.487, 5.486, 20.835], [-3.908, 8.688, 20.811], [1.71, 7.895, 20.817], [-4.714, 3.07, 20.82], [-1.892, 2.674, 20.842], [-4.319, 5.896, 20.831], [1.317, 5.081, 20.84], [-1.099, 8.312, 20.85], [-3.507, 11.506, 20.828], [-0.263, 3.863, 22.736], [-2.726, 7.11, 22.693], [2.956, 6.261, 22.703], [0.511, 9.489, 22.751], [-5.937, 4.697, 22.704], [-0.697, 1.074, 22.716], [-3.111, 4.275, 22.675], [-5.535, 7.475, 22.738], [0.134, 6.694, 22.714], [-2.289, 9.932, 22.76]]}}], "notes_on_the_results": {"notes": ["in 1 of its 4 cells the two crystals have mixed, so the interface isn't abrupt: the barrier there is that of the mixed layer found, and not of the contact's own crystal and face, and the interface energy includes the heat of that reaction, as far as this thin cell and short search let it go", "the search could add or remove atoms at the chemical potentials given, as if from a reservoir, and the interface energy includes what that gained; had the two crystals been their only source, with pure elements left over, the same cells would give 0.89 J/m², or less if those elements reacted in turn"]}, "run_times": ["structure search with the learned potential PET-MAD, 4 runs (118 to 161 atoms): 474 to 686 s each on 16 vCPUs (AMD EPYC, Intel Xeon).", "r²SCAN relaxation in our DFT code, 4 runs (118 to 161 atoms): 98 to 230 s each on 16 vCPUs (AMD EPYC, Intel Xeon).", "r²SCAN single point in our DFT code (119 atoms): 842 s on 16 vCPUs (Intel Xeon).", "r²SCAN single point in our DFT code, 2 runs (118 to 134 atoms): 216 to 262 s each on 16 vCPUs (AMD EPYC, Intel Xeon).", "r²SCAN single point in our DFT code (161 atoms): 278 s on 60 vCPUs (AMD EPYC)."]}